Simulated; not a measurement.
{"formula": "Na5CuAs2", "space_group": "P6_3/mmc", "property": "electric field gradients and quadrupole couplings", "method": {"name": "r²SCAN", "program": "dft", "known_error": "In our tests on 74 crystals, 83 quadrupole couplings of various elements lay typically 10% from the measured ones, and within 25% four times in five, though small ones can be far off."}, "notes": ["The gradients are for atoms at rest. Vzz is the tensor's principal value of largest size. A coupling is the size of eQVzz/h, for the isotope's tabulated quadrupole moment Q (Stone, IAEA, INDC(NDS)-0833, 2021). A site's number counts its element's sites in the structure's order."], "values": {"sites": {"Na1": {"Vzz_1e21_V_per_m2": 0.48, "asymmetry": 0.0, "isotope": "23Na", "quadrupole_coupling_size_MHz": 1.22, "highest_NQR_line_MHz": 0.609}, "Na2": {"Vzz_1e21_V_per_m2": 1.96, "asymmetry": 0.0, "isotope": "23Na", "quadrupole_coupling_size_MHz": 4.93, "highest_NQR_line_MHz": 2.46}, "Na3": {"Vzz_1e21_V_per_m2": -0.195, "asymmetry": 0.0, "isotope": "23Na", "quadrupole_coupling_size_MHz": 0.49, "highest_NQR_line_MHz": 0.245}, "Cu": {"Vzz_1e21_V_per_m2": -9.58, "asymmetry": 0.0, "Vzz_axis": "along c (towards a neighbouring As)", "isotope": "63Cu", "quadrupole_coupling_size_MHz": 51.0, "highest_NQR_line_MHz": 25.5}, "As": {"Vzz_1e21_V_per_m2": -0.145, "asymmetry": 0.0, "isotope": "75As", "quadrupole_coupling_size_MHz": 1.09, "highest_NQR_line_MHz": 0.546}}}, "structure": {"cell": {"a": 5.051, "c": 17.265}, "sites": [["Na", "2c", "1/3", "2/3", 0.25], ["Na", "4e", 0, 0, 0.1413], ["Na", "4f", "1/3", "2/3", 0.0518], ["Cu", "2d", "1/3", "2/3", 0.75], ["As", "4f", "1/3", "2/3", 0.6186]], "relaxed_in": "r²SCAN", "starting_structure": "a calculated one, made by putting other elements into a structure from the Materials Project or the Crystallography Open Database and relaxing it with the learned potential PET-OMat"}, "ground_state": {"method": "r²SCAN", "program": "dft", "energy_above_hull_meV_per_atom": 19, "magnetic_order": "none"}, "notes_on_the_results": {"notes": ["By Löwdin's projections, Cu's d orbitals hold 9.79 electrons, and dxy + dx²−y² − (dxz + dyz)/2 − dz² is +0.15, with z along the axis of Vzz. These counts move charge from anions to cations, so they compare only between sites with like neighbours, and to about 0.03 electron. A positive imbalance makes Vzz more positive, but uneven p orbitals, which aren't counted, often outweigh it.", "The remaining notes are on the crystal's structure and ground state.", "At its size, the gap in r²SCAN is typically 20 to 40% too narrow, by our tests, and can be under half the real one."]}, "run_times": {"this_property": ["r²SCAN single point with electric field gradients (16 atoms, 192 k-points): 29 s on 4 vCPUs (Intel Xeon).", "r²SCAN single point (16 atoms, 192 k-points): 42 s on 4 vCPUs (Intel Xeon).", "Together these used 4.7 vCPU-minutes."]}}